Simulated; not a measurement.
{"formula": "NiCo(PO4)2", "space_group": "P2_1/m", "property": "relaxed structure and formation energy", "method": {"name": "r²SCAN+U (U = 2.4 eV on Ni and 2.3 eV on Co)", "program": "dft", "known_error": "On oxides and halides with a U in our tests, it missed measured formation enthalpies by 0.03 eV per atom and volumes by 1% on average. Its competing phases and elements may have used any of our builds. Put on one zero, their energies agreed within 0.13 meV per atom in nine of ten, but about one magnetic run in fifty ended in another state."}, "notes": ["A learned potential took the relaxation's first steps, and DFT finished it. No distortion of lower symmetry was looked for, except any that an order of spins or orbitals brings, so the crystal may be unstable against one.", "The hull is built from a list of measured and predicted phases of these elements, in the same method. Most of those were relaxed by a learned potential and then loosely by DFT, which in a few left the potential's cell as it was.", "The energies of the metals with a U, and of O₂, F₂ and Cl₂, each have a shift that is fitted to measured formation enthalpies.", "A label such as P1 counts that element's sites, in the structure's order.", "The formation energy is relative to Ni's fitted energy, Co's fitted energy, black P (measured enthalpies usually start from red P or else from white P, which lies higher) and O₂'s fitted energy.", "Its gap is called direct or indirect in the zone of the magnetic cell, which is twice as large as the crystal's primitive cell and folds its bands.", "In our tests on oxides, the gap in r²SCAN with a U missed measured ones by 0.5 eV on average, and was about as often too wide as too narrow.", "r²SCAN+U can choose the wrong magnetic order, or give one to a crystal that really has none."], "caution": "Some of these results are doubtful; see the notes after them.", "structure": {"cell": {"a": 4.686, "b": 5.701, "c": 9.683, "beta": 91.11}, "sites": [["Ni", "2e", 0.0668, 0.25, 0.2204], ["Co", "2e", 0.4326, 0.25, 0.7243], ["P", "2e", 0.6062, 0.25, 0.4041], ["P", "2e", 0.8932, 0.25, 0.911], ["O", "2e", 0.2115, 0.25, 0.8915], ["O", "2e", 0.2821, 0.25, 0.3836], ["O", "2e", 0.6666, 0.25, 0.558], ["O", "2e", 0.8249, 0.25, 0.0648], ["O", "4f", 0.2466, 0.5395, 0.6699], ["O", "4f", 0.2628, 0.542, 0.1642]], "relaxed_in": "r²SCAN+U (U = 2.4 eV on Ni and 2.3 eV on Co)", "before_relaxation": {"source": "a calculated one from the Alexandria database", "space_group": "P2_1/m", "cell": {"a": 4.79, "b": 5.793, "c": 9.861, "beta": 90.23}, "sites": [["Ni", "2e", 0.0636, 0.25, 0.2246], ["Co", "2e", 0.4319, 0.25, 0.7196], ["P", "2e", 0.596, 0.25, 0.4083], ["P", "2e", 0.8842, 0.25, 0.9037], ["O", "2e", 0.2018, 0.25, 0.8799], ["O", "2e", 0.2808, 0.25, 0.392], ["O", "2e", 0.6728, 0.25, 0.5603], ["O", "2e", 0.8371, 0.25, 0.0569], ["O", "4f", 0.2571, 0.5402, 0.6655], ["O", "4f", 0.2689, 0.5433, 0.1675]]}}, "values": {"formation_energy_eV_per_atom": -1.837, "energy_above_hull_meV_per_atom": 103, "band_gap_eV": 0.41, "gap_is_direct": false, "least_direct_gap_eV": 0.43, "density_g_per_cm3": 3.95, "volume_Å3_per_atom": 10.78, "magnetic_order": "antiferromagnetic", "kind_of_order_is_decided_in_this_method": false, "net_moment_μB_per_formula_unit": 0.0, "dimensions_of_bonding": 3, "is_polar": false, "nearest_neighbours_Å": {"P–O": 1.51, "Ni–O": 1.86, "Co–O": 1.93}, "neighbours": {"Ni": "6 O at 1.86 to 2.19 Å [NiO₆ octahedron, uneven bonds, angles 67 to 114°]", "Co": "6 O at 1.93 to 2.13 Å [CoO₆ octahedron, uneven bonds, angles 68 to 117°]", "P1 and P2": "4 O at 1.51 to 1.57 Å", "O1 and O3": "1 P at 1.51 Å and 1 Co at 1.94 to 1.97 Å (P–O–Co 131 to 135°)", "O2 and O4": "1 P at 1.53 Å and 1 Ni at 1.86 to 1.87 Å (P–O–Ni 129 to 131°)", "O5 and O6": "1 P at 1.57 Å, 1 Co at 1.93 to 2.13 Å and 1 Ni at 1.98 to 2.19 Å"}, "shortest_distances_of_other_pairs_Å": {"Ni–Co": 3.72}, "lowest_mixture_of_other_formulas": [{"formula": "Co2P2O7", "space_group": "P2_1/c", "share_of_atoms": 0.458, "formation_energy_eV_per_atom": -2.133, "structure_is_from": "the Materials Project"}, {"formula": "Ni2P2O7", "space_group": "P2_1/c", "share_of_atoms": 0.458, "formation_energy_eV_per_atom": -2.1, "structure_is_from": "the Materials Project"}, {"formula": "O2", "share_of_atoms": 0.083}], "energy_above_that_mixture_meV_per_atom": 103}, "notes_on_the_results": {"notes": ["Through its 6 O, Ni shares an edge with 1 P, and corners with 4 Co and 4 P. Through its 6 O, Co shares an edge with 1 P, and corners with 4 Ni and 4 P. Through its 4 O, P1 shares an edge with 1 Ni, and corners with 1 Ni and 3 Co. Through its 4 O, P2 shares an edge with 1 Co, and corners with 3 Ni and 1 Co.", "No other structure of this formula was found to lie lower.", "Against the structure on which the magnetic orders were first compared, the lowest one's relaxation strains the crystal by up to 1.8% and shifts atoms by up to 0.10 Å.", "Occupations of the d shells' natural orbitals, out of 1 for each spin, with U = 2.3 eV on Co and 2.4 eV on Ni: Ni, majority 1.00 × 3, 0.99, 0.72 and minority 1.00 × 2, 0.99, 0.25, 0.15; Co, majority 1.00 × 3, 0.99 × 2 and minority 0.99, 0.31, 0.28, 0.15, 0.13.", "The electrons with a U may settle in several states, and this is the lowest that a search found in this cell."]}, "run_times": {"relaxation_and_ground_state": ["The learned potential PET-OMat, first guess at the structure, which DFT may not use (24 atoms): 12 s on 4 vCPUs (AMD EPYC).", "r²SCAN+U single point, 3 runs (24 atoms, 36 k-points, spin-polarised): 27 to 29 s each on 4 vCPUs (AMD EPYC), summing to 84 s.", "r²SCAN+U single point, 34 runs: from 7 s (24 atoms, 108 k-points, light settings) to 47 s (48 atoms, 63 k-points, spin-polarised, light settings) on 16 vCPUs (AMD EPYC), summing to 16 min.", "r²SCAN+U search for the lowest filling of the orbitals, 2 runs (spin-polarised, light settings): 53 s (48 atoms, 9 k-points) and 74 s (24 atoms, 12 k-points) on 4 vCPUs (AMD EPYC).", "r²SCAN+U relaxation, 10 runs: from 25 s (24 atoms, 144 k-points, 8 steps) to 13 min (48 atoms, 96 k-points, spin-polarised, 19 steps) on 16 vCPUs (AMD EPYC), summing to 30 min.", "r²SCAN+U single point, 4 runs (48 atoms, spin-polarised): from 18 s (12 k-points, light settings) to 8.4 min (96 k-points) on 16 vCPUs (AMD EPYC), summing to 11 min.", "r²SCAN+U single point with band energies, 2 runs (48 atoms, 96 k-points, spin-polarised): 91 s (bands at 48 k-points) and 97 s (bands at 109 k-points) on 16 vCPUs (AMD EPYC).", "Together these used 16 vCPU-hours."]}}